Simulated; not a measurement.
{"formula": "FeH", "space_group": "P6_3/mmc", "property": "orbital make-up of the electronic states", "method": {"name": "r²SCAN, with Löwdin's projections of the states", "program": "our DFT code", "known_error": "In our tests on 61 crystals, our DFT code and VASP agreed within 0.05 eV on a centre and 1 point on a share nine times in ten, but another choice of orbitals often changes a share by 10 to 60% of itself, and typically moves a centre by 0.1 eV, or by 0.3 for an early metal's d and 0.7 for a metal's p."}, "notes": ["Our DFT code projects the states on free atoms' orbitals, made orthogonal by Löwdin's method, and our own script averages over energy, so counts and shares are approximate.", "A shell's centre is the mean energy of the middle 80% of its filled states, over all its element's atoms, and its marks are the means around their 10% and 90% points. Its count includes its share of the bonds, so a formally empty shell has one too.", "Energies are from the Fermi level, and states are counted down to −12 eV. A shell may have gaps between its marks, so its centre is a mean and needn't be a level. Weight in a distant band can pull a mark far out, and the centre too.", "Densities of states are of both spins, and are converged to about 5%, except beside narrow peaks and in dips. Those at the Fermi level are averaged over about 0.1 eV, so beside a steep edge they take in its tail.", "The rest of the states lies in shells that aren't named, such as most elements' outer s, or in no orbital, as between the atoms. Most metals' empty p shells aren't projected on, so their neighbours' counts and shares take in part of that weight.", "The remaining notes are on the crystal's structure and ground state.", "r²SCAN can give a metal moments that are too large, or that the real one lacks, and can choose the wrong order.", "r²SCAN puts the magnetic metals Cr, Fe and Co too low in energy beside many of their compounds, so this crystal's energy above the hull may be too high."], "caution": "The crystal's structure or ground state is in some doubt; see the notes after the results.", "values": {"filled_shells": {"Fe 3d": {"electrons_per_atom": 6.8, "centre_eV": -2.93, "lower_mark_eV": -5.7, "upper_mark_eV": -1.0}, "H 1s": {"electrons_per_atom": 1.2, "centre_eV": -8.12, "lower_mark_eV": -10.2, "upper_mark_eV": -3.9}}, "states_at_the_fermi_level_per_eV_per_atom": 0.47, "mean_states_per_eV_per_atom_in_ranges_from_the_fermi_level": {"−1.5 to 0 eV": 0.45, "−0.3 to 0 eV": 0.39, "0 to 0.3 eV": 0.49, "0 to 1.5 eV": 0.49}, "shares_at_the_fermi_level_percent": {"Fe 3d": 89, "H 1s": 5, "the rest": 5}, "states_at_the_fermi_level_per_eV_per_atom_of_its_element": {"Fe 3d": 0.84, "H 1s": 0.05}}, "structure": {"cell": {"a": 2.632, "c": 9.127}, "sites": [["Fe", "2a", 0, 0, 0], ["Fe", "2c", "1/3", "2/3", 0.25], ["H", "4f", "1/3", "2/3", 0.6221]], "relaxed_in": "r²SCAN", "starting_structure": "a calculated one from the Open Quantum Materials Database"}, "ground_state": {"method": "r²SCAN", "program": "our DFT code", "energy_above_hull_meV_per_atom": 71, "magnetic_order": "ferromagnetic"}, "notes_on_the_results": {"notes": ["Within 1.5 eV of the Fermi level the density of states, per eV and atom and averaged over about 0.1 eV, is highest (0.67) at the upper end of that range. Within 1.5 eV of the Fermi level it is lowest (0.31) at −0.55 eV.", "The remaining notes are on the crystal's structure and ground state.", "Another structure of this formula, one from the Materials Project in space group Fm-3m, lies 11 meV per atom below the crystal."]}, "run_times": {"this_property": ["Our DFT code, r²SCAN single point with density of states (8 atoms, 900 k-points, 6,728-point k-mesh for the density of states, spin-polarised): 21 s on 16 vCPUs (AMD EPYC)."]}}